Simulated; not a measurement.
{"formula": "In2O3", "space_group": "Pnma", "property": "Bader charges", "method": {"name": "r²SCAN, with Bader's analysis of the density", "program": "our DFT code", "known_error": "In our tests on over 100 crystals, our DFT code's and VASP's mean charges of an element differed by 0.01 e in the median, and by about 0.3 e at most, in perchlorates, where our DFT code's match a calculation with all the electrons."}, "notes": ["A Bader charge is not an oxidation state: in a salt it's usually smaller, and in an alloy it also counts how the atoms share the space.", "Our own script averages the atoms' charges, and gives any maximum of the density on a bond between two like atoms of a non-metal or metalloid to those atoms.", "The remaining notes are on the crystal's structure and ground state.", "The gap of an oxide of Zn, Cd, In or tetravalent Sn in r²SCAN is often half the real one."], "caution": "The crystal's structure or ground state is in some doubt; see the notes after the results.", "values": {"mean_charges_e": {"In": 1.93, "O": -1.29}, "mean_basin_volumes_Å3": {"In": 11.6, "O": 12.0}}, "structure": {"cell": {"a": 5.733, "b": 3.162, "c": 13.083}, "sites": [["In", "4c", 0.2022, 0.25, 0.1863], ["In", "4c", 0.2607, 0.25, 0.9465], ["O", "4c", 0.0181, 0.25, 0.4078], ["O", "4c", 0.1505, 0.25, 0.7766], ["O", "4c", 0.3802, 0.25, 0.5669]], "relaxed_in": "r²SCAN", "starting_structure": "a calculated one from the Open Quantum Materials Database"}, "ground_state": {"method": "r²SCAN", "program": "our DFT code", "energy_above_hull_meV_per_atom": 223, "magnetic_order": "none"}, "notes_on_the_results": {"notes": ["The remaining notes are on the crystal's structure and ground state.", "The crystal lies 223 meV per atom above another structure of this formula, a measured one (COD 2310009) in space group Ia-3."]}, "run_times": {"this_property": ["Our DFT code, r²SCAN single point with Bader charges (20 atoms, 160 k-points): 30 s on 4 vCPUs (AMD EPYC)."]}}